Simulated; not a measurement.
{"material": "amorphous SiO₂/largely crystalline HfO₂ with an oxide layer of 50% Ca and 50% Ga", "family": "dipole layers between amorphous silica and largely crystalline hafnia", "design": {"dopant": "Ca", "codopant": "Ga", "share": 50}, "added_cations_1e14_per_cm2": {"Ca": 3.63, "Ga": 3.63}, "method": "Learned potentials made this structure. NEP89 quenched the two films, and PET-MAD relaxed them, and then, with every mass set to 25 u, melted the middle of the stack at 5000 K, held it at 3200 K for 4.5 ps, cooled it to 1400 K in 9 ps and then to 100 K, and relaxed it. r²SCAN at 500 eV (PAW, Γ point, dipole correction) then relaxed it for up to 12 steps, towards 0.12 eV/Å. Atoms tagged 0 stayed where the potentials put them, and those tagged 2 moved as one body. The undoped stacks' and crystalline oxides' values were calculated beforehand in the DFT code, with the same PAW files. A threshold shift is the vacuum step of a blank, which is the same stack with a layer of HfO₂, less this stack's.", "check_against_measurements": "This method missed its check: for six elements, differences between mean shifts were 0.32 V off, where 0.25 was allowed and predicting no change gives 0.44. That supports a large change's direction, and not its size. The other quantities are unchecked. No measured shift was compared for Ca. No measured shift was compared for Ga.", "limits": "There is no silicon channel, gate metal or fixed charge, and the layer was put at the interface by hand. The potentials have no explicit long-range electrostatics. PET-MAD's energies favour large dipoles more than r²SCAN's do, so it probably exaggerates differences between layers. The slab's free faces can set its gap. The melt's height is fixed by an assumed volume for each oxide, which the added thickness mostly repeats.", "note": "This is one small glass. Its step scatters from glass to glass by 0.6 to 1.2 V, depending on the layer, so only the mean of many is a prediction. A state's shares are as the DFT code divides it among the atoms, and another division would give other shares.", "zero_of_the_shifts": "The blank only adds HfO₂ to HfO₂, which should shift nothing, yet its vacuum step lies 0.26 ± 0.05 V from that of the stack with no layer, for an unknown cause. So the zero of these shifts is unsure by about that much, and those from the blank were mostly more negative than the measured ones.", "threshold_shift_of_all_cells_V": {"mean": -0.454, "standard_error": 0.081, "cells": 127, "mean_from_the_stack_with_no_layer": -0.193}, "r2SCAN": {"vacuum_step_hafnia_less_silica_eV": -0.899, "slab_gap_eV": 4.239, "highest_filled_state_shares": {"Si": 0.0, "O": 0.93, "Hf": 0.03, "Ga": 0.02, "Ca": 0.02}, "lowest_empty_state_shares": {"Si": 0.0, "O": 0.47, "Hf": 0.4, "Ga": 0.12, "Ca": 0.01}, "threshold_shift_V": -0.967, "largest_force_left_eV_per_angstrom": 0.113, "dopants": {"Ca": {"effective_coordination_number": 5.13, "oxygen_bond_angstrom": 2.373, "share_of_its_oxygens_on_Si": 0.52, "share_of_its_oxygens_on_Hf": 0.52}, "Ga": {"effective_coordination_number": 4.57, "oxygen_bond_angstrom": 1.901, "share_of_its_oxygens_on_Si": 0.33, "share_of_its_oxygens_on_Hf": 0.67}}, "Si_O_Si_bridges": 43, "oxygens_on_one_Si": 10, "O_O_bonds": 0}, "structure_from_the_learned_potentials": {"cell_angstrom": [10.5, 10.5, 29.0], "elements": "Si O O O O Si O Si O O O O O O O O Si O O O O Si Si O Si Si Si Si O O O O O O O O O Si O O O Si Si O O O Si O Si Si Si Si O O Si O O O O O O O Si Si O O Si Si O Si O O O O O O O Hf O O O O O O Hf Hf Hf Hf Hf Hf Hf O O Hf Hf Hf Hf Hf Hf Hf Hf Hf Hf O O O O O Hf O O O Hf O O Hf O O O O O O O O O O O O O Hf O O Hf O O O O O Hf O O O O O Ga Ca O Ga Ca O O O Ca Ga Ga O O Ca O O O O", "tags": "000001100110010111111111100010001000000110111110011101001001010011111110221112121112121112222121111112212212211121221112221222122211222211122112111111111111111111", "positions_angstrom": [[9.438, 1.567, 7.57], [3.667, 6.087, 7.73], [10.252, 8.343, 5.95], [7.912, 2.169, 7.723], [0.241, 3.894, 8.851], [9.218, 9.925, 11.655], [6.917, 1.196, 14.902], [0.986, 3.529, 7.478], [6.335, 0.138, 7.485], [7.729, 5.612, 12.67], [5.745, 9.436, 10.138], [3.45, 8.221, 9.253], [4.907, 9.695, 5.593], [1.516, 2.304, 10.721], [9.073, 8.654, 8.449], [2.165, 4.019, 12.65], [1.253, 5.407, 12.584], [5.842, 1.049, 11.811], [0.705, 5.504, 11.044], [1.508, 0.078, 14.657], [4.503, 7.341, 14.628], [6.006, 7.937, 10.768], [6.718, 2.646, 14.238], [2.152, 6.663, 13.014], [10.112, 4.917, 9.973], [6.342, 1.71, 7.84], [2.511, 9.424, 8.663], [1.383, 8.343, 6.153], [10.413, 0.537, 11.532], [2.467, 2.821, 7.6], [5.47, 8.047, 7.533], [5.261, 2.635, 7.024], [8.007, 3.018, 13.245], [9.355, 0.16, 6.79], [1.267, 4.969, 6.804], [10.402, 2.577, 6.714], [9.43, 6.233, 9.19], [3.481, 10.419, 6.005], [10.253, 1.352, 8.964], [1.782, 10.328, 9.776], [5.317, 6.752, 9.866], [2.72, 5.62, 6.483], [5.437, 2.632, 11.772], [9.063, 4.063, 10.887], [6.063, 1.555, 9.433], [5.561, 8.054, 12.308], [2.599, 2.665, 11.86], [7.583, 8.795, 6.204], [6.082, 9.27, 6.669], [6.436, 0.352, 10.483], [5.168, 8.581, 13.835], [8.985, 7.715, 9.76], [2.229, 6.995, 5.719], [8.009, 0.042, 10.744], [9.071, 9.065, 6.861], [2.196, 9.582, 5.434], [2.709, 1.482, 12.95], [1.453, 8.596, 7.759], [3.56, 4.339, 5.817], [7.563, 7.61, 10.514], [3.37, 10.364, 7.645], [9.792, 8.539, 10.952], [4.518, 7.212, 8.542], [3.714, 2.834, 6.504], [3.753, 1.418, 15.422], [0.09, 5.285, 13.724], [3.063, 0.534, 14.279], [7.858, 4.204, 12.005], [5.324, 2.898, 13.382], [0.733, 0.994, 10.194], [4.001, 2.908, 11.107], [3.457, 1.497, 5.574], [0.296, 9.747, 21.539], [3.8, 1.973, 21.747], [9.011, 5.808, 19.272], [0.195, 8.286, 17.853], [7.24, 0.56, 17.854], [7.299, 0.501, 23.128], [5.577, 3.331, 19.932], [7.295, 9.747, 21.541], [5.38, 5.837, 19.437], [7.244, 8.222, 18.029], [3.629, 3.284, 17.75], [5.547, 6.908, 23.559], [7.27, 4.532, 19.396], [3.798, 0.5, 23.126], [8.98, 1.824, 17.599], [7.532, 9.784, 19.35], [0.394, 9.589, 16.065], [2.047, 8.338, 22.024], [9.048, 3.092, 22.043], [9.046, 4.466, 23.512], [2.048, 1.651, 23.563], [8.87, 6.999, 17.549], [5.547, 8.338, 22.023], [0.344, 9.765, 19.422], [2.199, 1.82, 18.354], [0.271, 4.707, 15.674], [1.942, 7.052, 17.722], [3.861, 4.422, 19.432], [3.636, 9.584, 19.416], [7.296, 5.758, 23.138], [3.796, 5.758, 23.137], [7.472, 3.189, 17.847], [9.046, 6.907, 23.558], [5.546, 9.712, 23.49], [9.29, 0.565, 19.226], [2.045, 4.466, 23.512], [5.548, 3.09, 22.044], [8.828, 5.938, 15.79], [0.327, 2.887, 18.09], [2.003, 0.476, 19.858], [0.297, 5.757, 23.136], [2.213, 5.643, 19.137], [3.795, 4.498, 21.558], [0.298, 0.501, 23.126], [6.605, 8.879, 14.539], [6.542, 3.648, 11.197], [0.248, 5.701, 17.53], [0.296, 4.499, 21.557], [5.547, 4.466, 23.512], [7.298, 4.5, 21.557], [1.98, 8.398, 19.762], [0.297, 1.976, 21.748], [9.05, 9.71, 23.491], [2.046, 6.907, 23.557], [3.915, 0.579, 18.206], [3.797, 7.221, 21.742], [0.296, 7.221, 21.74], [9.047, 8.337, 22.024], [3.874, 7.925, 18.002], [9.021, 3.382, 19.948], [2.049, 3.09, 22.043], [9.048, 1.65, 23.565], [7.297, 7.221, 21.74], [7.299, 1.976, 21.749], [1.303, 3.137, 15.252], [9.217, 3.356, 15.969], [0.197, 4.5, 19.354], [5.55, 1.65, 23.566], [2.048, 9.713, 23.492], [2.11, 3.214, 19.927], [6.316, 3.693, 15.433], [3.792, 9.746, 21.538], [7.968, 10.095, 14.939], [5.482, 1.711, 17.024], [9.096, 8.619, 15.763], [5.627, 7.361, 18.46], [10.384, 1.842, 14.137], [0.956, 0.267, 17.589], [8.896, 9.761, 13.224], [9.098, 8.613, 19.915], [3.473, 3.662, 15.274], [7.698, 4.466, 16.338], [2.737, 7.029, 14.701], [5.568, 8.862, 19.846], [2.339, 5.676, 15.98], [8.432, 7.225, 13.897], [9.384, 0.652, 15.868], [4.052, 9.796, 13.815], [1.803, 8.145, 15.853], [7.084, 5.738, 17.608]]}, "structure_after_r2SCAN": {"cell_angstrom": [10.5, 10.5, 29.0], "elements": "Si O O O O Si O Si O O O O O O O O Si O O O O Si Si O Si Si Si Si O O O O O O O O O Si O O O Si Si O O O Si O Si Si Si Si O O Si O O O O O O O Si Si O O Si Si O Si O O O O O O O Hf O O O O O O Hf Hf Hf Hf Hf Hf Hf O O Hf Hf Hf Hf Hf Hf Hf Hf Hf Hf O O O O O Hf O O O Hf O O Hf O O O O O O O O O O O O O Hf O O Hf O O O O O Hf O O O O O Ga Ca O Ga Ca O O O Ca Ga Ga O O Ca O O O O", "tags": "000001100110010111111111100010001000000110111110011101001001010011111110221112121112121112222121111112212212211121221112221222122211222211122112111111111111111111", "positions_angstrom": [[9.438, 1.567, 7.57], [3.667, 6.087, 7.73], [10.252, 8.343, 5.95], [7.912, 2.169, 7.723], [0.241, 3.894, 8.851], [9.259, 9.916, 11.58], [6.97, 1.167, 14.764], [0.986, 3.529, 7.478], [6.335, 0.138, 7.485], [7.714, 5.535, 12.616], [5.789, 9.384, 10.092], [3.45, 8.221, 9.253], [4.907, 9.695, 5.593], [1.55, 2.313, 10.659], [9.073, 8.654, 8.449], [2.371, 4.046, 12.453], [1.454, 5.428, 12.382], [5.934, 0.997, 11.762], [0.849, 5.541, 10.874], [1.525, -0.053, 14.319], [4.666, 7.271, 14.571], [6.056, 7.895, 10.738], [6.752, 2.591, 14.059], [2.401, 6.662, 12.76], [10.164, 4.944, 9.942], [6.342, 1.71, 7.84], [2.511, 9.424, 8.663], [1.383, 8.343, 6.153], [10.43, 0.556, 11.503], [2.467, 2.821, 7.6], [5.47, 8.047, 7.533], [5.261, 2.635, 7.024], [8.051, 2.93, 13.076], [9.355, 0.16, 6.79], [1.267, 4.969, 6.804], [10.402, 2.577, 6.714], [9.43, 6.233, 9.19], [3.481, 10.419, 6.005], [10.253, 1.352, 8.964], [1.791, 10.325, 9.773], [5.339, 6.73, 9.842], [2.72, 5.62, 6.483], [5.51, 2.574, 11.59], [9.164, 4.084, 10.883], [6.069, 1.522, 9.426], [5.681, 8.009, 12.282], [2.715, 2.646, 11.718], [7.583, 8.795, 6.204], [6.082, 9.27, 6.669], [6.491, 0.29, 10.43], [5.251, 8.545, 13.787], [9.021, 7.71, 9.746], [2.229, 6.995, 5.719], [8.072, 0.0, 10.62], [9.071, 9.065, 6.861], [2.196, 9.582, 5.434], [2.892, 1.46, 12.791], [1.453, 8.596, 7.759], [3.56, 4.339, 5.817], [7.616, 7.58, 10.514], [3.37, 10.364, 7.645], [9.857, 8.529, 10.909], [4.518, 7.212, 8.542], [3.714, 2.834, 6.504], [3.684, 1.263, 15.334], [0.277, 5.339, 13.502], [3.086, 0.438, 14.093], [7.895, 4.16, 11.906], [5.36, 2.864, 13.202], [0.756, 1.006, 10.17], [4.087, 2.825, 10.889], [3.457, 1.497, 5.574], [0.482, 9.421, 21.162], [3.987, 1.647, 21.37], [9.148, 5.513, 18.949], [0.35, 8.089, 17.531], [7.378, 0.458, 17.655], [7.486, 0.175, 22.75], [5.739, 3.033, 19.561], [7.481, 9.421, 21.163], [5.536, 5.586, 19.154], [7.41, 8.084, 17.658], [3.806, 3.091, 17.402], [5.733, 6.582, 23.181], [7.379, 4.337, 19.075], [3.985, 0.173, 22.749], [9.104, 1.744, 17.454], [7.7, 9.556, 19.022], [0.515, 9.416, 15.754], [2.234, 8.012, 21.646], [9.234, 2.765, 21.666], [9.232, 4.139, 23.135], [2.235, 1.325, 23.186], [9.065, 6.881, 17.358], [5.734, 8.012, 21.646], [0.545, 9.542, 19.069], [2.441, 1.539, 17.975], [0.416, 4.606, 15.388], [2.111, 6.86, 17.462], [4.027, 4.178, 19.093], [3.86, 9.298, 19.051], [7.483, 5.432, 22.76], [3.983, 5.432, 22.76], [7.552, 3.084, 17.505], [9.233, 6.581, 23.181], [5.732, 9.386, 23.113], [9.49, 0.295, 18.904], [2.232, 4.139, 23.135], [5.735, 2.764, 21.667], [8.978, 5.844, 15.578], [0.566, 2.666, 17.712], [2.214, 0.198, 19.507], [0.483, 5.431, 22.759], [2.375, 5.383, 18.832], [3.982, 4.172, 21.181], [0.485, 0.175, 22.749], [6.658, 8.891, 14.507], [6.616, 3.609, 11.041], [0.43, 5.526, 17.274], [0.483, 4.173, 21.179], [5.733, 4.14, 23.134], [7.484, 4.174, 21.18], [2.17, 8.112, 19.373], [0.484, 1.65, 21.37], [9.237, 9.384, 23.114], [2.232, 6.581, 23.179], [4.18, 0.346, 17.939], [3.984, 6.895, 21.364], [0.483, 6.895, 21.362], [9.234, 8.011, 21.646], [4.086, 7.636, 17.656], [9.192, 3.033, 19.493], [2.236, 2.764, 21.666], [9.235, 1.324, 23.188], [7.483, 6.895, 21.363], [7.486, 1.65, 21.371], [1.373, 3.037, 14.85], [9.344, 3.268, 15.718], [0.416, 4.23, 18.988], [5.737, 1.324, 23.188], [2.235, 9.386, 23.114], [2.305, 2.923, 19.564], [6.378, 3.685, 15.204], [3.979, 9.42, 21.161], [8.045, 10.061, 14.874], [5.645, 1.62, 16.829], [9.199, 8.512, 15.539], [5.853, 7.044, 18.031], [10.331, 1.746, 13.949], [1.204, 0.023, 17.252], [8.902, 9.752, 13.126], [9.267, 8.31, 19.519], [3.574, 3.51, 14.988], [7.83, 4.388, 16.045], [2.916, 6.904, 14.479], [5.764, 8.563, 19.499], [2.492, 5.504, 15.69], [8.401, 7.208, 13.766], [9.492, 0.546, 15.725], [4.1, 9.71, 13.67], [1.947, 7.995, 15.601], [7.149, 5.655, 17.324]]}, "run_times": ["melt and quench of 2 cells with the learned potential PET-MAD, 64 runs (162 atoms): 1,924 to 5,153 s each on 4 vCPUs (AMD EPYC, Intel Xeon).", "r²SCAN relaxation, 127 runs (162 atoms): 104 to 951 s each on 16 vCPUs (AMD EPYC, Intel Xeon).", "HSE06 single point, 4 runs (162 atoms): 453 to 1,264 s each on 16 vCPUs (AMD EPYC, Intel Xeon)."]}